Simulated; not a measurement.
{"formula": "CoSi2", "space_group": "Fm-3m", "property": "sound speeds, the Debye temperature, and rough estimates of the thermal conductivity", "method": {"name": "Christoffel's equation for sound, starting from the crystal as relaxed in LDA", "program": "dft", "run_in": "LDA", "by_quantity": ["Debye temperature, longitudinal speed of sound, transverse speed of sound: LDA, from the elastic constants"], "in_general": "The elastic constants, from strained cells in the ground state's own method, give the speeds and the Debye temperature. Cahill's model gives the conductivity of a glass, and Slack's formula a rough one for the crystal, with no scattering calculated and the anharmonicity guessed from Poisson's ratio. In our test on 51 measured crystals, with r²SCAN's elastic constants, Slack's was typically off by a factor of 2.6, either way. The ground state's own program gives the stresses. Our own scripts fit the elastic constants to them, and apply the published formulas."}, "structure": {"cell": {"a": 5.274}, "sites": [["Co", "4a", 0, 0, 0], ["Si", "8c", 0.25, 0.25, 0.25]], "relaxed_in": "LDA", "starting_structure": "a measured one from the Crystallography Open Database"}, "values": {"longitudinal_sound_speed_of_a_polycrystal_in_km/s": 7.72, "shear_sound_speed_of_a_polycrystal_in_km/s": 3.9, "Debye_mean_of_the_sound_speeds_in_km/s": 4.34, "highest_sound_speed_in_any_direction_in_km/s": 8.07, "lowest_sound_speed_in_any_direction_in_km/s": 3.25, "acoustic_impedance_of_a_polycrystal_in_MRayl": 40.2, "Debye_temperature_from_the_elastic_constants_in_K": 561, "least_lattice_thermal_conductivity_at_300_K_by_Cahill's_model_in_W/(m_K)": 1.27, "lattice_thermal_conductivity_at_300_K_by_Slack's_formula_in_W/(m_K)": null}, "notes_on_the_results": {"notes": ["Sound, from the elastic constants by the DFT code's LDA: in a polycrystal 7.72 km/s lengthwise and 3.90 in shear, from a bulk modulus of 205 GPa, a shear modulus of 79.1 GPa and a density of 5.21 g/cm³. Its acoustic impedance is 40.2 MRayl.", "The three waves' speeds in km/s are 7.31, 4.40 and 4.40 along a. Over all directions they range from 3.25 to 8.07.", "Debye temperature: 561 K, from a mean speed of 4.34 km/s, which is over the single crystal's directions and weights the slowest waves most.", "Cahill's model gives 1.27 W/(m K) at 300 K for the conductivity that its lattice would have as a glass, which is roughly the least that it could have.", "In LDA it is a metal, whose electrons carry and scatter heat, so Slack's estimate is left out."]}, "run_times": {"this_calculation": ["LDA relaxation in a fixed cell for the elastic constants, 2 runs (3 atoms, 20×20×20 k-mesh, 4 steps): 19 s each on 16 vCPUs (Intel Xeon)."]}}